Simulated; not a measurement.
{"formula": "GdOs2B2", "space_group": "Fddd", "property": "phonon-limited electrical resistivity", "method": {"name": "Harmonic phonons and their coupling to each spin's electrons by linear response in PBEsol, without spin–orbit coupling, and then the Boltzmann equation with the spins held in the ground state's order, whose result our own script scales to the converged plasma energies", "program": "dft", "known_error": "It leaves out magnons and disorder of the spins, and in our tests it gave 0.24 to 0.79 times the measured resistivities of seven magnets that are ordered at 300 K, and Fe's current a polarisation of 21%, against 77% measured in a film (arXiv:2412.20531), but no crystal in those tests has f electrons among its bands."}, "notes": ["The mesh of phonons stands for a supercell 11 Å wide.", "The resistivity that is given without an axis is the inverse of the conductivity's mean over directions, any mean free path is a mean too, and each plasma energy a root mean square.", "Magnons and disorder of the spins are left out. They add to the resistivity and mix the two spins' currents, the more so the nearer the ordering temperature is, which isn't calculated here. PBEsol treats the f electrons of Gd as ordinary band electrons, which is wrong where they are nearly localised. Spin–orbit coupling, which mixes the spins, is left out too, and may matter with Os.", "A magnet's phonons are interpolated plainly, with no correction from the mesh for the Fermi surface, which can put λ a fifth or more off.", "These numbers are for spins that are held in order, which can itself make directions differ. If the real crystal orders only below 300 K, or not at all, then at 300 K its current isn't polarised, and any disordered moments may scatter more than the phonons do.", "It's in PBEsol since we don't run r²SCAN's linear response on magnets.", "The remaining notes are on the crystal's structure and ground state.", "r²SCAN can choose the wrong magnetic order in a metal."], "caution": "Some of these results are doubtful; see the notes after them.", "structure": {"origin_choice": 2, "cell": {"a": 6.674, "b": 8.958, "c": 9.835}, "sites": [["Gd", "8a", 0.125, 0.125, 0.125], ["Os", "16g", 0.125, 0.125, 0.4867], ["B", "16f", 0.125, 0.4359, 0.125]], "relaxed_in": "r²SCAN", "starting_structure": "a calculated one from the Materials Project"}, "values": {"resistivity_300K_microohm_cm": 60, "resistivity_by_axis_300K_microohm_cm": {"a": 140, "b": 49, "c": 46}, "current_weighted_mean_free_path_300K_nm": 5.7, "currents_spin_polarisation_towards_the_majority_percent": -35, "largest_size_of_that_polarisation_along_any_direction_percent": 44, "carriers_by_spin": {"majority": {"plasma_energy_eV": 1.9, "states_at_fermi_level_per_eV_per_atom": 0.17, "electron_phonon_coupling_lambda": 0.66, "transport_electron_phonon_coupling": 0.64}, "minority": {"plasma_energy_eV": 2.1, "states_at_fermi_level_per_eV_per_atom": 0.13, "electron_phonon_coupling_lambda": 0.37, "transport_electron_phonon_coupling": 0.38}}}, "ground_state": {"method": "r²SCAN", "program": "dft", "energy_above_hull_meV_per_atom": 0, "magnetic_order": "ferromagnetic", "kind_of_order_is_decided_in_this_method": false}, "notes_on_the_results": {"notes": ["The values aren't for the structure given, but for the one to which it relaxes again in PBEsol, where its volume is 1.7% smaller. The moments within its atoms' spheres are 3% below the ground state's, and its net moment is 6.95 μB per formula unit, against the ground state's 6.97.", "The current is shared between the spins by Ziman's formula, as if only phonons scattered, and no collision flipped a spin. Its polarisation is then −35% in the mean over directions, and runs from −44% to −27% with the direction.", "Any mean free path isn't scaled to the converged plasma energies, and its convergence wasn't checked. With an eighth of the points on the mesh for the Fermi surface, the resistivity differs by up to 3%. For any spin that carries much of the current, the full mesh's density of states is within 3% of the converged one. The phonons' own mesh wasn't refined.", "The remaining notes are on the crystal's structure and ground state.", "The magnetic order is undecided, since the lowest states are too close to rank with confidence."]}, "run_times": {"this_property": ["PBEsol single point (10 atoms, 4×4×4 k-mesh, spin-polarised): 11 s on 4 vCPUs (Intel Xeon).", "PBEsol single point (10 atoms, 9×9×9 k-mesh, spin-polarised): 18 s on 16 vCPUs (Intel Xeon).", "PBEsol relaxation (10 atoms, 288 k-points, spin-polarised, 5 steps): 14 s on 16 vCPUs (Intel Xeon).", "PBEsol DFPT electron–phonon coupling with its ground state and Boltzmann resistivity (10 atoms, 6×6×6 k-mesh, 2×2×2 q-mesh, 16×16×16 fine k- and q-mesh, spin-polarised): 65 min on 60 vCPUs (Intel Xeon).", "Together these used 65 vCPU-hours."]}}